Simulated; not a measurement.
{"formula": "Y6SnTe3Se2", "space_group": "C2/m", "property": "Bader charges", "method": {"name": "r²SCAN+rVV10, with Bader's analysis of the density", "program": "our DFT code", "known_error": "In our tests on over 100 crystals, our DFT code's and VASP's mean charges of an element differed by 0.01 e in the median, and by about 0.3 e at most, in perchlorates, where our DFT code's match a calculation with all the electrons."}, "notes": ["A Bader charge is not an oxidation state: in a salt it's usually smaller, and in an alloy it also counts how the atoms share the space.", "Our own script averages the atoms' charges, and gives any maximum of the density on a bond between two like atoms of a non-metal or metalloid to those atoms.", "Electrons between the atoms, as in an electride, count as an atom's unless the density has a maximum there.", "The values leave out spin–orbit coupling."], "structure": {"cell": {"a": 7.337, "b": 12.687, "c": 7.479, "beta": 109.03}, "sites": [["Y", "4i", 0.2659, 0, 0.7763], ["Y", "8j", 0.2455, 0.1699, 0.226], ["Sn", "2a", 0, 0, 0], ["Te", "2d", 0, 0.5, 0.5], ["Te", "4h", 0, 0.1644, 0.5], ["Se", "4g", 0, 0.3329, 0]], "relaxed_in": "r²SCAN+rVV10", "starting_structure": "a calculated one from the Alexandria database"}, "values": {"mean_charges_e": {"Y": 1.67, "Sn": -2.13, "Te": -1.49, "Se": -1.69}, "mean_basin_volumes_Å3": {"Y": 16.9, "Sn": 40.5, "Te": 40.5, "Se": 32.7}}, "ground_state": {"method": "r²SCAN+rVV10", "program": "our DFT code", "energy_above_hull_meV_per_atom": 24, "magnetic_order": "none"}, "run_times": {"this_property": ["Our DFT code, r²SCAN+rVV10 single point with Bader charges (12 atoms, 256 k-points): 24 s on 16 vCPUs (AMD EPYC)."]}}